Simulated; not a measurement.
{"formula": "NaLiNpS3", "space_group": "P2_1/m", "property": "Bader charges", "method": {"name": "r²SCAN, with Bader's analysis of the density", "program": "our DFT code", "known_error": "In our tests on over 100 crystals, our DFT code's and VASP's mean charges of an element differed by 0.01 e in the median, and by about 0.3 e at most, in perchlorates, where our DFT code's match a calculation with all the electrons."}, "notes": ["Sites are numbered by element in the order of the structure's list, and are given only where an element's atoms differ by 0.05 e or more.", "A Bader charge is not an oxidation state: in a salt it's usually smaller, and in an alloy it also counts how the atoms share the space.", "Our own script averages the atoms' charges, and gives any maximum of the density on a bond between two like atoms of a non-metal or metalloid to those atoms.", "The values leave out spin–orbit coupling.", "The remaining notes are on the crystal's structure and ground state.", "A partly filled 5f shell has several states in r²SCAN, and a calculation can end in one that is up to 0.1 eV per atom above the lowest, with another gap and another ranking of the magnetic orders.", "The ground state's moments on neptunium are the spins alone, without the orbital moments that spin–orbit coupling brings. The real moments on neptunium, and their order, may be quite different, or they may vanish.", "r²SCAN puts the filled 5f levels of neptunium too high and the empty ones too low, so the real gap may be much wider than r²SCAN's.", "With spin–orbit coupling a gap in r²SCAN is usually too narrow, so it needn't be nearer the real one than the gap without.", "r²SCAN can choose the wrong magnetic order, or give one to a crystal that really has none."], "values": {"mean_charges_e": {"Na": 0.86, "Li": 0.91, "Np": 2.04, "S": -1.27}, "charges_of_unlike_sites_e": {"S1": -1.36, "S2": -1.21, "S3": -1.24}, "mean_basin_volumes_Å3": {"Na": 9.2, "Li": 4.1, "Np": 19.2, "S": 32.9}}, "structure": {"cell": {"a": 6.891, "b": 4.029, "c": 9.469, "beta": 92.88}, "sites": [["Na", "2e", 0.0895, 0.25, 0.1792], ["Li", "2e", 0.7969, 0.25, 0.4755], ["Np", "2e", 0.4042, 0.25, 0.8146], ["S", "2e", 0.0835, 0.25, 0.6619], ["S", "2e", 0.4506, 0.25, 0.3312], ["S", "2e", 0.7243, 0.25, 0.0083]], "relaxed_in": "r²SCAN", "starting_structure": "a calculated one from the Alexandria database"}, "ground_state": {"method": "r²SCAN", "program": "our DFT code", "energy_above_hull_meV_per_atom": 33, "magnetic_order": "antiferromagnetic"}, "run_times": {"this_property": ["Our DFT code, r²SCAN single point with Bader charges (24 atoms, 80 k-points, spin-polarised): 72 s on 16 vCPUs (Intel Xeon)."]}}